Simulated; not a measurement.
{"series": "Ions by the loss of H from SiH₄₋ₙ(NH2)ₙ, in the gas", "what_changes": "the number of H ligands that NH2 replaces, n", "about": "These values are gathered from the members' own records, and the series may have further members that aren't given here. A pair of members is compared in the methods that have both. The methods disagree on it if two put it in opposite orders, each by more than any stated margin, and it's otherwise too close to tell if one is within that margin. Signs are counted likewise. A percentage is null where the mean size is within the margin. Agreement between methods doesn't show that they're right.", "quantities": [{"quantity": "the threshold at 0 K of dissociative attachment, with the electron on what is lost, in eV", "methods_and_checks": ["A threshold is the least energy that an electron has to bring for the parts at rest, with no barrier or resonance calculated, and a negative one means that the step gives out energy. Single points in PySCF, in a triple-zeta basis with diffuse functions (quadruple zeta for CCSD(T)), on ωB97X-D3(BJ) structures, with a shared spin–orbit shift and, unless the value is vertical, zero-point energy. A member may never have been made. Each ion has the lowest form that any start reached. Other isomers weren't searched for, and may lie lower. Thresholds of attachment aren't checked against measurements."], "members": [{"member": "e⁻ + SiH4 → SiH3 + H⁻", "ωB97M-V": 3.16, "PBE0-D3(BJ)": 3.12, "r²SCAN-D4": 3.03, "B2GP-PLYP-D3(BJ)": 3.31, "CCSD(T)": 3.17}, {"member": "e⁻ + SiH3(NH2) → SiH2(NH2) + H⁻", "ωB97M-V": 3.1, "PBE0-D3(BJ)": 3.05, "r²SCAN-D4": 2.95, "B2GP-PLYP-D3(BJ)": 3.25, "CCSD(T)": 3.14}, {"member": "e⁻ + SiH2(NH2)2 → SiH(NH2)2 + H⁻", "ωB97M-V": 3.23, "PBE0-D3(BJ)": 3.16, "r²SCAN-D4": 3.07, "B2GP-PLYP-D3(BJ)": 3.37, "CCSD(T)": 3.26}, {"member": "e⁻ + SiH(NH2)3 → Si(NH2)3 + H⁻", "ωB97M-V": 3.33, "PBE0-D3(BJ)": 3.24, "r²SCAN-D4": 3.14, "B2GP-PLYP-D3(BJ)": 3.46, "CCSD(T)": 3.36}], "agreement": {"margin": 0.05, "all methods": {"on_each_member's_sign": {"agree": 4, "disagree": 0}, "on_each_pair's_order": {"agree": 4, "disagree": 0, "too_close_to_tell": 2}}, "PBE0-D3(BJ) against ωB97M-V": {"on_each_member's_sign": {"agree": 4, "disagree": 0}, "on_each_pair's_order": {"agree": 5, "disagree": 0, "too_close_to_tell": 1}, "mean_difference": -0.0625, "mean_absolute_difference_as_percent_of_the_mean_size": 2.0, "mean_absolute_difference_in_changes_between_members_as_percent_of_their_mean_size": 22.4}, "r²SCAN-D4 against ωB97M-V": {"on_each_member's_sign": {"agree": 4, "disagree": 0}, "on_each_pair's_order": {"agree": 5, "disagree": 0, "too_close_to_tell": 1}, "mean_difference": -0.158, "mean_absolute_difference_as_percent_of_the_mean_size": 4.9, "mean_absolute_difference_in_changes_between_members_as_percent_of_their_mean_size": 25.0}, "B2GP-PLYP-D3(BJ) against ωB97M-V": {"on_each_member's_sign": {"agree": 4, "disagree": 0}, "on_each_pair's_order": {"agree": 6, "disagree": 0}, "mean_difference": 0.142, "mean_absolute_difference_as_percent_of_the_mean_size": 4.4, "mean_absolute_difference_in_changes_between_members_as_percent_of_their_mean_size": 9.2}, "CCSD(T) against ωB97M-V": {"on_each_member's_sign": {"agree": 4, "disagree": 0}, "on_each_pair's_order": {"agree": 5, "disagree": 0, "too_close_to_tell": 1}, "mean_difference": 0.0275, "mean_absolute_difference_as_percent_of_the_mean_size": 0.9, "mean_absolute_difference_in_changes_between_members_as_percent_of_their_mean_size": 11.8}}}, {"quantity": "the threshold at 0 K of dissociative ionisation, in eV", "methods_and_checks": ["A threshold is the least energy that an electron has to bring for the parts at rest, with no barrier or resonance calculated, and a negative one means that the step gives out energy. Single points in PySCF, in a triple-zeta basis with diffuse functions (quadruple zeta for CCSD(T)), on ωB97X-D3(BJ) structures, with a shared spin–orbit shift and, unless the value is vertical, zero-point energy. A member may never have been made. Each ion has the lowest form that any start reached. Other isomers weren't searched for, and may lie lower. The check that follows covers only the members that are marked as within it. On 16 measured thresholds of dissociative ionisation (of halomethanes, three hydrides and three carbonyls), ωB97M-V is off by a mean of 0.25 eV (2.1%), which passes the limit of 3% that was set beforehand, as do its trends."], "members": [{"member": "e⁻ + SiH4 → SiH3⁺ + H + 2 e⁻", "ωB97M-V": 11.89, "PBE0-D3(BJ)": 11.93, "r²SCAN-D4": 12.05, "B2GP-PLYP-D3(BJ)": 11.83, "CCSD(T)": 11.99}, {"member": "e⁻ + SiH3(NH2) → SiH2(NH2)⁺ + H + 2 e⁻", "ωB97M-V": 10.44, "PBE0-D3(BJ)": 10.43, "r²SCAN-D4": 10.48, "B2GP-PLYP-D3(BJ)": 10.39, "CCSD(T)": 10.52}, {"member": "e⁻ + SiH2(NH2)2 → SiH(NH2)2⁺ + H + 2 e⁻", "ωB97M-V": 9.72, "PBE0-D3(BJ)": 9.68, "r²SCAN-D4": 9.72, "B2GP-PLYP-D3(BJ)": 9.68, "CCSD(T)": 9.82}, {"member": "e⁻ + SiH(NH2)3 → Si(NH2)3⁺ + H + 2 e⁻", "ωB97M-V": 9.31, "PBE0-D3(BJ)": 9.25, "r²SCAN-D4": 9.29, "B2GP-PLYP-D3(BJ)": 9.27, "CCSD(T)": 9.42}], "agreement": {"margin": 0.05, "all methods": {"on_each_member's_sign": {"agree": 4, "disagree": 0}, "on_each_pair's_order": {"agree": 6, "disagree": 0}}, "PBE0-D3(BJ) against ωB97M-V": {"on_each_member's_sign": {"agree": 4, "disagree": 0}, "on_each_pair's_order": {"agree": 6, "disagree": 0}, "mean_difference": -0.0175, "mean_absolute_difference_as_percent_of_the_mean_size": 0.4, "mean_absolute_difference_in_changes_between_members_as_percent_of_their_mean_size": 3.9}, "r²SCAN-D4 against ωB97M-V": {"on_each_member's_sign": {"agree": 4, "disagree": 0}, "on_each_pair's_order": {"agree": 6, "disagree": 0}, "mean_difference": 0.045, "mean_absolute_difference_as_percent_of_the_mean_size": 0.5, "mean_absolute_difference_in_changes_between_members_as_percent_of_their_mean_size": 6.9}, "B2GP-PLYP-D3(BJ) against ωB97M-V": {"on_each_member's_sign": {"agree": 4, "disagree": 0}, "on_each_pair's_order": {"agree": 6, "disagree": 0}, "mean_difference": -0.0475, "mean_absolute_difference_as_percent_of_the_mean_size": 0.5, "mean_absolute_difference_in_changes_between_members_as_percent_of_their_mean_size": 0.8}, "CCSD(T) against ωB97M-V": {"on_each_member's_sign": {"agree": 4, "disagree": 0}, "on_each_pair's_order": {"agree": 6, "disagree": 0}, "mean_difference": 0.0975, "mean_absolute_difference_as_percent_of_the_mean_size": 0.9, "mean_absolute_difference_in_changes_between_members_as_percent_of_their_mean_size": 1.1}}}, {"quantity": "the threshold at 0 K of dissociative attachment, with the electron on what remains, in eV", "methods_and_checks": ["A threshold is the least energy that an electron has to bring for the parts at rest, with no barrier or resonance calculated, and a negative one means that the step gives out energy. Single points in PySCF, in a triple-zeta basis with diffuse functions (quadruple zeta for CCSD(T)), on ωB97X-D3(BJ) structures, with a shared spin–orbit shift and, unless the value is vertical, zero-point energy. A member may never have been made. Each ion has the lowest form that any start reached. Other isomers weren't searched for, and may lie lower. Thresholds of attachment aren't checked against measurements."], "members": [{"member": "e⁻ + SiH4 → SiH3⁻ + H", "ωB97M-V": 2.47, "PBE0-D3(BJ)": 2.39, "r²SCAN-D4": 2.44, "B2GP-PLYP-D3(BJ)": 2.57, "CCSD(T)": 2.52}, {"member": "e⁻ + SiH3(NH2) → SiH2(NH2)⁻ + H", "ωB97M-V": 2.83, "PBE0-D3(BJ)": 2.77, "r²SCAN-D4": 2.83, "B2GP-PLYP-D3(BJ)": 2.92, "CCSD(T)": 2.87}, {"member": "e⁻ + SiH2(NH2)2 → SiH(NH2)2⁻ + H", "ωB97M-V": 3.12, "PBE0-D3(BJ)": 3.07, "r²SCAN-D4": 3.14, "B2GP-PLYP-D3(BJ)": 3.18, "CCSD(T)": 3.14}, {"member": "e⁻ + SiH(NH2)3 → Si(NH2)3⁻ + H", "ωB97M-V": 3.28, "PBE0-D3(BJ)": 3.22, "r²SCAN-D4": 3.27, "B2GP-PLYP-D3(BJ)": 3.31, "CCSD(T)": 3.27}], "agreement": {"margin": 0.05, "all methods": {"on_each_member's_sign": {"agree": 4, "disagree": 0}, "on_each_pair's_order": {"agree": 6, "disagree": 0}}, "PBE0-D3(BJ) against ωB97M-V": {"on_each_member's_sign": {"agree": 4, "disagree": 0}, "on_each_pair's_order": {"agree": 6, "disagree": 0}, "mean_difference": -0.0625, "mean_absolute_difference_as_percent_of_the_mean_size": 2.1, "mean_absolute_difference_in_changes_between_members_as_percent_of_their_mean_size": 3.3}, "r²SCAN-D4 against ωB97M-V": {"on_each_member's_sign": {"agree": 4, "disagree": 0}, "on_each_pair's_order": {"agree": 6, "disagree": 0}, "mean_difference": -0.005, "mean_absolute_difference_as_percent_of_the_mean_size": 0.5, "mean_absolute_difference_in_changes_between_members_as_percent_of_their_mean_size": 5.9}, "B2GP-PLYP-D3(BJ) against ωB97M-V": {"on_each_member's_sign": {"agree": 4, "disagree": 0}, "on_each_pair's_order": {"agree": 6, "disagree": 0}, "mean_difference": 0.07, "mean_absolute_difference_as_percent_of_the_mean_size": 2.4, "mean_absolute_difference_in_changes_between_members_as_percent_of_their_mean_size": 8.8}, "CCSD(T) against ωB97M-V": {"on_each_member's_sign": {"agree": 4, "disagree": 0}, "on_each_pair's_order": {"agree": 6, "disagree": 0}, "mean_difference": 0.025, "mean_absolute_difference_as_percent_of_the_mean_size": 1.0, "mean_absolute_difference_in_changes_between_members_as_percent_of_their_mean_size": 7.4}}}]}